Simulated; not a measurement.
{"formula": "MoCrC", "space_group": "P2_1/c", "property": "Bader charges", "method": {"name": "r²SCAN, with Bader's analysis of the density", "program": "our DFT code", "known_error": "In our tests on over 100 crystals, our DFT code's and VASP's mean charges of an element differed by 0.01 e in the median, and by about 0.3 e at most, in perchlorates, where our DFT code's match a calculation with all the electrons."}, "notes": ["A Bader charge is not an oxidation state: in a salt it's usually smaller, and in an alloy it also counts how the atoms share the space.", "Our own script averages the atoms' charges, and gives any maximum of the density on a bond between two like atoms of a non-metal or metalloid to those atoms.", "Electrons between the atoms, as in an electride, count as an atom's unless the density has a maximum there.", "The remaining notes are on the crystal's structure and ground state.", "r²SCAN puts the magnetic metals Cr, Fe and Co too low in energy beside many of their compounds, so one that has been made can seem unstable, most of all where that element is among its competing phases.", "r²SCAN can give a metal moments that are too large, or that the real one lacks, and can choose the wrong order."], "values": {"mean_charges_e": {"Mo": 0.77, "Cr": 0.88, "C": -1.65}, "mean_basin_volumes_Å3": {"Mo": 14.2, "Cr": 10.5, "C": 9.9}}, "structure": {"cell": {"a": 4.638, "b": 5.109, "c": 7.344, "beta": 127.35}, "sites": [["Mo", "4e", 0.1201, 0.0777, 0.3819], ["Cr", "4e", 0.3677, 0.5747, 0.6175], ["C", "4e", 0.3796, 0.7511, 0.3731]], "relaxed_in": "r²SCAN", "starting_structure": "a calculated one from the Alexandria database"}, "ground_state": {"method": "r²SCAN", "program": "our DFT code", "energy_above_hull_meV_per_atom": 66, "magnetic_order": "antiferromagnetic"}, "run_times": {"this_property": ["Our DFT code, r²SCAN single point with Bader charges (12 atoms, 630 k-points, spin-polarised): 1.8 min on 16 vCPUs (AMD EPYC)."]}}